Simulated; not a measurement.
{"material": "amorphous Nb₆₀Hf₃₃Te₇ oxide", "family": "optical oxide films and glasses", "design": {"base": "Nb", "second": "Hf", "second_percent": 33, "third": "Te", "third_percent": 7, "fourth": null, "fourth_percent": 0}, "nominal_atomic_percent": {"Hf": 10.0, "Nb": 18.18, "O": 69.7, "Te": 2.12}, "method": "One cell of this glass, which learned potentials quenched from the melt and DFT then relaxed. One cell's values scatter about the glass's. Springs kept the hot anions from pairing. So fast a quench leaves more disorder than a real glass has, and the composition may really crystallise or unmix. VASP then calculated the cells in r²SCAN+rVV10 at one k-point, without spin. A cell counts as relaxed if no force is over 0.15 eV/Å. A learned potential proposes how the ions follow a strain or a field, and directions in which it slides are pinned. That can leave one cell's modulus a fifth too high. The moduli are Voigt's averages, an upper bound. Neighbours are counted within 1.32 times the cation's usual distance to its three nearest anions, and their means are over the cations. The mean bond length averages each kind of bond's median. The formation energy is from the elements' crystals and molecules, whose runs had their own cutoff and k-meshes, with no correction. The electrons' responses are plain r²SCAN's. The spectrum is of independent electrons on a finer mesh, with the empty bands raised by HSE06's shift. Tauc's line is fitted where α is 30,000 to 200,000 per cm, and no gap is given where it ends well below the cells' lowest transitions. The index is at 633 nm, from ε∞ in a finite field, with that spectrum's dispersion.", "check_against_measurements": {"summary": "Against measurements on dense films and bulk glasses of oxides and oxynitrides, this method's mean error, and its root-mean-square error in a change, were: density 1% low and 5% (45 cases); Young's modulus 18% low and 21% (29 cases); index 1% high and 3% (34 cases); dielectric constant κ 3% low and 37% (76 cases); Tauc gap 13% low and 23% (31 cases, and 1 with no value). Over amorphous materials of all sorts, they were 1% high and 2% for 50 bond lengths, and 1% high and 13% for 53 coordination numbers. No formation energy or thermal conductivity was compared.", "properties": {"density": {"bar": "met", "least_change_taken_as_resolved": "12%"}, "Young's modulus": {"bar": "missed, with an error in a change of 21% (23% among films), against a bar of 11% and 64% for predicting no change", "least_change_taken_as_resolved": "26%"}, "refractive index": {"bar": "missed, with an error in a change of 4.1% among films, against a bar of 3.5% and 19% for predicting no change", "least_change_taken_as_resolved": "7%"}, "dielectric constant κ": {"bar": "missed, with an error in a change of 37% (45% among films), against a bar of 15% and 90% for predicting no change", "least_change_taken_as_resolved": "57%"}, "Tauc gap": {"bar": "missed, with an error in a change of 23%, against a bar of 9% and 39% for predicting no change", "least_change_taken_as_resolved": "26%"}, "mean bond length": {"bar": "missed, with an error in a change of 2.7% among films, against a bar of 2% and 22% for predicting no change", "least_change_taken_as_resolved": "4%"}, "mean coordination number": {"bar": "missed, with an error in a change of 13% (15% among films), against a bar of 10% and 69% for predicting no change", "least_change_taken_as_resolved": "17%"}}}, "atoms_in_the_cell": {"Hf": 10, "Nb": 18, "O": 69, "Te": 2}, "density_g_per_cm3": 5.959, "youngs_modulus_gpa": 81.186, "mean_coordination": 5.767, "mean_bond_length_angstrom": 2.003, "formation_energy_ev_per_atom": -3.012, "static_dielectric_constant": 23.278, "refractive_index": 2.178, "tauc_gap_ev": 4.181, "bulk_modulus_gpa": 69.343, "shear_modulus_gpa": 31.109, "electronic_dielectric_constant": 4.521, "hse06_gap_between_levels_at_gamma_ev": 4.154, "failures": [], "structure_from_the_learned_potential": {"cubic_cell_side_angstrom": 11.038, "positions_angstrom": {"Hf": [[4.347, 4.146, 5.408], [5.863, 1.382, 7.09], [3.099, 0.544, 5.625], [10.011, 5.154, 4.499], [7.045, 2.878, 4.026], [9.532, 1.56, 5.473], [1.499, 8.288, 4.561], [9.405, 8.14, 3.294], [8.439, 10.611, 0.131], [2.619, 1.812, 0.38]], "Nb": [[3.98, 8.007, 6.477], [0.68, 11.028, 2.677], [6.675, 10.167, 4.887], [2.865, 9.028, 1.111], [6.526, 8.456, 1.253], [5.125, 0.551, 2.018], [10.733, 9.216, 7.771], [0.886, 2.115, 7.902], [0.58, 5.662, 7.903], [3.526, 4.735, 9.048], [6.487, 6.609, 4.661], [2.759, 10.571, 8.774], [6.398, 2.049, 10.493], [8.347, 10.958, 8.011], [6.899, 5.208, 10.674], [9.391, 3.416, 9.914], [7.296, 7.488, 7.907], [9.859, 2.149, 1.729]], "O": [[6.758, 10.495, 6.975], [9.805, 0.222, 1.504], [8.029, 1.639, 7.19], [10.418, 4.42, 2.637], [3.235, 2.479, 5.443], [4.865, 9.326, 1.161], [2.284, 6.136, 8.738], [5.959, 2.922, 5.821], [3.19, 10.477, 10.549], [1.537, 5.805, 2.02], [1.69, 0.509, 7.136], [6.045, 10.256, 3.122], [7.539, 6.509, 6.369], [10.005, 7.096, 1.637], [9.531, 10.355, 9.475], [7.252, 0.49, 9.487], [10.693, 3.264, 0.327], [3.249, 9.386, 5.429], [8.765, 4.906, 0.194], [2.615, 8.373, 2.895], [1.134, 9.914, 1.228], [7.194, 9.004, 10.628], [2.826, 3.207, 1.902], [4.678, 1.595, 0.291], [2.418, 7.067, 5.969], [6.741, 0.496, 0.888], [10.28, 2.09, 8.818], [8.855, 3.478, 4.975], [0.087, 2.448, 6.24], [6.346, 7.5, 3.062], [10.977, 6.977, 4.208], [5.511, 7.755, 7.906], [0.975, 9.761, 8.952], [2.73, 7.594, 0.161], [8.225, 9.162, 4.661], [2.989, 3.619, 10.414], [4.1, 4.265, 7.374], [5.103, 0.391, 5.346], [1.622, 3.807, 8.079], [5.469, 2.265, 8.914], [1.892, 1.378, 9.522], [0.905, 1.571, 1.582], [7.667, 0.957, 4.661], [5.468, 2.031, 3.033], [10.805, 7.346, 8.174], [6.427, 6.64, 0.721], [7.574, 3.55, 9.422], [8.258, 9.158, 1.829], [3.273, 0.37, 1.975], [3.244, 4.958, 3.912], [4.861, 6.247, 5.697], [1.785, 0.06, 4.152], [5.156, 5.348, 9.732], [8.28, 2.759, 2.443], [4.084, 0.434, 7.66], [6.13, 4.77, 4.094], [5.734, 8.504, 5.397], [8.628, 8.888, 7.689], [8.484, 6.336, 4.043], [8.647, 1.873, 0.012], [10.358, 4.816, 8.984], [3.288, 8.897, 8.033], [6.286, 3.661, 0.55], [10.374, 1.391, 3.617], [9.913, 10.985, 6.836], [7.724, 6.319, 9.231], [10.892, 9.441, 3.552], [0.538, 9.07, 6.205], [0.049, 5.232, 6.206]], "Te": [[10.849, 5.532, 1.081], [3.266, 4.997, 2.053]]}}, "structure_relaxed_by_dft": {"cubic_cell_side_angstrom": 11.031, "positions_angstrom": {"Hf": [[4.342, 4.129, 5.384], [5.853, 1.401, 7.102], [3.096, 0.527, 5.606], [10.066, 5.164, 4.486], [7.059, 2.884, 4.025], [9.543, 1.57, 5.459], [1.489, 8.43, 4.546], [9.37, 8.117, 3.302], [8.442, 10.617, 0.131], [2.61, 1.834, 0.372]], "Nb": [[3.961, 7.97, 6.464], [0.713, 11.01, 2.63], [6.671, 10.164, 4.888], [2.86, 9.004, 1.076], [6.528, 8.496, 1.282], [5.087, 0.536, 2.03], [10.707, 9.192, 7.822], [0.877, 2.103, 7.891], [0.599, 5.651, 7.916], [3.54, 4.708, 9.02], [6.51, 6.596, 4.68], [2.763, 10.563, 8.765], [6.392, 2.054, 10.517], [8.355, 10.986, 8.001], [6.883, 5.218, 10.7], [9.368, 3.404, 9.888], [7.273, 7.498, 7.93], [9.863, 2.157, 1.725]], "O": [[6.766, 10.513, 6.966], [9.84, 0.234, 1.476], [8.015, 1.673, 7.179], [10.4, 4.406, 2.604], [3.215, 2.462, 5.4], [4.842, 9.358, 1.19], [2.34, 6.136, 8.664], [5.943, 2.911, 5.795], [3.2, 10.487, 10.55], [1.507, 5.77, 2.028], [1.695, 0.5, 7.13], [6.097, 10.236, 3.092], [7.523, 6.505, 6.397], [9.945, 7.046, 1.656], [9.533, 10.353, 9.468], [7.25, 0.502, 9.468], [10.687, 3.259, 0.299], [3.28, 9.381, 5.416], [8.751, 4.884, 0.207], [2.602, 8.372, 2.862], [1.123, 9.903, 1.168], [7.172, 9.017, 10.63], [2.823, 3.22, 1.895], [4.657, 1.584, 0.335], [2.4, 7.085, 5.907], [6.726, 0.503, 0.88], [10.243, 2.062, 8.794], [8.867, 3.481, 4.963], [0.122, 2.455, 6.212], [6.457, 7.518, 3.075], [10.971, 7.008, 4.214], [5.481, 7.721, 7.915], [0.971, 9.792, 8.97], [2.747, 7.551, 0.144], [8.233, 9.159, 4.687], [2.972, 3.625, 10.411], [4.112, 4.183, 7.361], [5.111, 0.385, 5.324], [1.616, 3.8, 8.101], [5.446, 2.255, 8.94], [1.892, 1.385, 9.51], [0.916, 1.586, 1.582], [7.677, 0.962, 4.657], [5.477, 2.013, 3.036], [10.808, 7.333, 8.229], [6.423, 6.67, 0.737], [7.541, 3.553, 9.43], [8.281, 9.189, 1.814], [3.218, 0.372, 2.045], [3.266, 4.964, 3.877], [4.866, 6.22, 5.709], [1.725, 10.905, 4.212], [5.165, 5.317, 9.726], [8.28, 2.754, 2.429], [4.074, 0.449, 7.622], [6.135, 4.768, 4.086], [5.734, 8.484, 5.392], [8.607, 8.904, 7.716], [8.5, 6.304, 4.095], [8.629, 1.868, 0.01], [10.339, 4.801, 8.978], [3.275, 8.902, 8.02], [6.26, 3.655, 0.583], [10.392, 1.381, 3.605], [9.92, 11.012, 6.836], [7.705, 6.326, 9.248], [10.859, 9.429, 3.463], [0.494, 9.062, 6.234], [0.069, 5.225, 6.224]], "Te": [[10.826, 5.527, 1.054], [3.243, 5.011, 2.029]]}}, "run_times": ["melt and quench on the learned potential PET-MAD-S 1.6 (with VASP's single points, to correct its pressure), 6 runs (99 atoms): 5,097 to 6,618 s each on 4 vCPUs (AMD EPYC).", "r²SCAN+rVV10 relaxation in VASP, 6 runs (99 atoms): 490 to 840 s each on 16 vCPUs (AMD EPYC, Intel Xeon).", "r²SCAN response to a field in VASP, 4 runs (99 atoms): 1,260 to 3,443 s each on 16 vCPUs (AMD EPYC, Intel Xeon).", "r²SCAN+rVV10 force constants in VASP, 4 runs (99 atoms): 436 to 798 s each on 16 vCPUs (AMD EPYC, Intel Xeon).", "r²SCAN+rVV10 elastic constants in VASP, 6 runs (99 atoms): 1,507 to 2,490 s each on 16 vCPUs (AMD EPYC, Intel Xeon).", "HSE06 levels in VASP, 4 runs (99 atoms): 263 to 545 s each on 16 vCPUs (AMD EPYC, Intel Xeon).", "r²SCAN optical spectrum in VASP, 4 runs (99 atoms): 596 to 700 s each on 16 vCPUs (AMD EPYC, Intel Xeon).", "r²SCAN response to a field in VASP (again, by damped steps, as the Born charges had missed their sum rule) (99 atoms): 6,582 s on 16 vCPUs (AMD EPYC)."]}